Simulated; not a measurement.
{"formula": "RbK2PbF8", "space_group": "P2/m", "property": "altermagnetism and spin splitting", "method": {"name": "r²SCAN", "program": "dft", "known_error": "Its classing of a given order agreed with a second analysis for all 137 antiferromagnets in our tests, so it is as sure as the calculated order and structure."}, "notes": ["The values leave out spin–orbit coupling.", "The remaining notes are on the crystal's structure and ground state.", "Where the moments lie on non-metals, the gap in r²SCAN can be far narrower than a hybrid functional's.", "r²SCAN can choose the wrong magnetic order, or give one to a crystal that really has none."], "values": {"is_altermagnet": false, "largest_spin_moment_within_a_sphere_μB": 0.48}, "structure": {"cell": {"a": 5.31, "b": 8.14, "c": 5.444, "beta": 92.19}, "sites": [["Rb", "1a", 0, 0, 0], ["K", "2l", 0.5, 0.2648, 0.5], ["Pb", "1b", 0, 0.5, 0], ["F", "2m", 0.1858, 0, 0.4957], ["F", "2n", 0.2137, 0.5, 0.327], ["F", "4o", 0.2272, 0.31, 0.8805]], "relaxed_in": "r²SCAN", "starting_structure": "a calculated one from the Alexandria database"}, "ground_state": {"method": "r²SCAN", "program": "dft", "energy_above_hull_meV_per_atom": 44, "magnetic_order": "antiferromagnetic"}, "notes_on_the_results": {"notes": ["In the calculated order, spins are parallel out to 1.98 Å, and opposed in all of the F1–F1 pairs at 3.34 Å. An element's sites are numbered as they come in the structure. The real crystal's pattern can be another.", "It isn't an altermagnet, since a translation takes one spin's atoms to the other's, which makes the two spins' bands the same at every k-point. None of the orders that were searched is one."]}}